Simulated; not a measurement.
{"material": "amorphous HfO₂", "defect": "Br in place of O", "method": "These results are calculated by density functional theory, in the hybrid HSE06 unless a key names another functional. The film is modelled by 6 periodic cells, with no surface, which were chosen from 12 for a low energy and a wide gap. First the learned potential PET-MAD-S 1.6 quenched them from the melt at about 70 K/ps, with springs to keep hot anions from pairing. r²SCAN then aged each by keeping whichever of over 100 local disturbances lowered it, and r²SCAN+rVV10 relaxed it to zero stress. Plain r²SCAN then relaxed its atoms once more. Each site is a random O atom of a cell. The film only relaxes about the defect, and isn't melted or annealed with it, so an impurity that was there during growth may be bonded otherwise. Our plane-wave PAW DFT code relaxed each charge at fixed volume and spin, first in r²SCAN (500 eV) from distorted starts and from the neighbouring charges' structures, and then in HSE06 (450 eV) from the best of those, at Γ. Spin–orbit coupling and zero-point motion are left out. Charged cells have Kumagai and Oba's correction, and vertical levels that of Gake et al., both in our own code, with the film's dielectric constants from perturbation theory in r²SCAN, at Γ in one to three of its cells.", "known_error": "In our tests, mostly on vacancies, H and main-group guests in oxides and nitrides, a site's thermodynamic level in HSE06 moved by 0.05 eV in VASP at the same structures (root mean square), by 0.2 in a cell four times as large, and by 0.2 with 60% more starts, which moved a mean of six sites by 0.1. Most hardly moved, and a few by 1 eV or more. Those starts moved HSE06's vertical levels by 0.4 eV, and formation energies in both HSE06 and r²SCAN by 0.2, apart from two sites in Si₃N₄. Where we compared them, HSE06's gaps of such cells lay from about 1.5 eV under measured ones (SiO₂ and AlN) to about 1 over (Nb₂O₅), so whether a level near an edge is in a real film's gap isn't settled.", "check_against_measurements": "In HSE06, eleven vertical levels in amorphous oxides were 0.9 eV from measured absorption, photoemission and detrapping energies (root mean square), which misses our bar of 0.6, though an absorption also has the attraction that these leave out. The error in a change was 1.2 eV, against 2.1 for predicting none. HSE06's thermodynamic levels in two silicate glasses failed against redox potentials in melts: under 80% of pairs were in order, and changes were worse than predicting none. A melt compensates each charge and these cells don't, and the errors follow the defect's charge, by about 1 eV for each unit.", "definitions": "A level is the Fermi level at which two relaxed charges are equal in energy, whatever barrier lies between them. A vertical level keeps the atoms of its first charge, and has no attraction between electron and hole. Each method's edges are its own highest filled and lowest empty levels of the same cell with nothing added. They can be tail states, and they and the film's own traps can lie on the miscoordinated atoms that a fast quench leaves. U is the level at which a charge gains an electron less that at which it loses one. It is given only at sites where every carrier is on or beside the defect, so its mean needn't be the difference of the mean levels. A carrier counts as spread if under about half of it lies in a sphere of 15 atoms' volume. So small a cell can't hold a shallow, hydrogen-like state. A state with no unpaired electron is spin-restricted. Each method has its own state of each charge, which is the lowest that it found, except that one with a spread carrier has to be 0.7 eV lower to count, and one with a carrier trapped elsewhere 0.5 eV. Charges that weren't tried can be lower, as the film itself can trap further carriers. A bond is any contact within 0.45 Å of the covalent radii's sum that no third atom bridges at over 80°. Formation energies have the Fermi level at the method's own valence edge, and exchange atoms with solid Br₂ and O₂ molecules. They leave out what the glass itself gained, where undoing the defect shows a gain. An atom's spin or share is that in its Voronoi cell.", "charges_tried": ["+1", "0", "−1"], "site": "4 of 6", "place_angstrom": [2.65, 8.36, 9.71], "bonds_of_the_O_that_was_there_in_r2scan": "Hf at 1.94, Hf at 1.96 Å", "the_host_cells_atoms_by_number_of_bonds_in_r2scan": {"Hf": {"5": 1, "6": 12, "7": 23}, "O": {"2": 1, "3": 48, "4": 23}}, "structure_before_relaxing_made_from_the_r2scan_host": {"lattice_angstrom": [[10.731, 0.354, -0.204], [0.352, 11.184, -0.263], [-0.196, -0.263, 11.079]], "positions_angstrom": {"Hf1": [8.15, 4.39, 10.36], "Hf2": [6.52, 8.17, 0.96], "Hf3": [5.05, 9.75, 4.28], "Hf4": [5.68, 4.62, 1.51], "Hf5": [9.13, 2.59, 6.93], "Hf6": [9.93, 0.0, 9.22], "Hf7": [9.82, 0.9, 3.98], "Hf8": [9.76, 9.43, 1.29], "Hf9": [4.0, 7.22, 2.78], "Hf10": [4.37, 0.43, 7.4], "Hf11": [1.1, 4.89, 3.71], "Hf12": [6.21, 9.71, 9.57], "Hf13": [2.88, 9.16, 7.96], "Hf14": [6.88, 1.65, 9.15], "Hf15": [8.8, 4.62, 2.67], "Hf16": [0.75, 5.02, 8.54], "Hf17": [2.84, 2.95, 1.49], "Hf18": [4.22, 3.53, 9.6], "Hf19": [8.93, 1.56, 1.19], "Hf20": [5.09, 0.73, 1.25], "Hf21": [7.72, 10.66, 6.11], "Hf22": [0.79, 6.07, 0.69], "Hf23": [3.02, 6.62, 5.92], "Hf24": [1.5, 8.84, 3.81], "Hf25": [3.48, 6.77, 10.52], "Hf26": [1.32, 0.41, 6.57], "Hf27": [8.81, 7.66, 9.38], "Hf28": [3.44, 3.35, 5.3], "Hf29": [8.58, 8.11, 4.08], "Hf30": [6.67, 1.88, 3.67], "Hf31": [6.2, 4.93, 4.94], "Hf32": [9.03, 5.56, 6.01], "Hf33": [1.25, 0.03, 1.23], "Hf34": [10.7, 8.42, 6.75], "Hf35": [1.67, 1.64, 9.66], "Hf36": [5.88, 6.75, 8.15], "O37": [5.63, 9.95, 0.49], "O38": [5.1, 6.67, 1.01], "O39": [7.47, 6.11, 9.5], "O40": [10.81, 1.42, 2.28], "O41": [2.19, 3.48, 8.79], "O42": [7.95, 0.95, 5.09], "O43": [9.07, 11.05, 2.36], "O44": [10.54, 1.93, 5.62], "O45": [8.76, 2.49, 3.21], "O46": [7.03, 6.04, 6.59], "O47": [2.13, 6.72, 3.82], "O48": [0.91, 9.97, 7.49], "O49": [4.83, 2.74, 2.04], "O50": [7.5, 5.55, 1.09], "O51": [7.88, 6.13, 4.14], "O52": [3.53, 10.28, 5.97], "O53": [2.49, 0.38, 8.3], "O54": [5.38, 7.78, 9.98], "O55": [5.5, 0.1, 5.78], "O56": [1.67, 4.58, 1.75], "O57": [1.22, 2.21, 0.44], "O58": [6.34, -0.13, 8.14], "O59": [2.55, 7.16, 1.2], "O60": [5.06, 2.26, 8.2], "O61": [8.18, 8.28, 2.1], "O62": [4.12, 7.58, 7.42], "O63": [6.98, 1.55, 1.65], "O64": [10.22, 4.3, 7.11], "O65": [2.44, 3.2, 3.6], "O66": [2.91, 1.73, 6.24], "O67": [9.73, 9.28, 8.5], "O68": [1.78, 5.71, 10.11], "O69": [10.23, 11.03, 0.0], "O70": [3.05, 0.75, 1.72], "O71": [9.72, 6.76, 7.74], "O72": [7.91, 3.78, 5.74], "O73": [10.1, 5.19, 10.02], "O74": [3.5, 1.85, 10.62], "O75": [8.49, 0.78, 7.7], "O76": [9.36, 9.54, 5.64], "O77": [4.84, 5.41, 3.28], "O78": [4.58, 10.01, 8.48], "O79": [1.73, 8.3, 5.84], "O80": [1.09, 10.66, 4.57], "O81": [3.34, 9.27, 3.18], "O82": [6.86, 3.97, 3.11], "O83": [3.91, 4.5, 0.41], "O84": [5.89, 0.49, 10.49], "O85": [5.64, 8.46, 2.71], "O86": [1.08, 9.51, 1.84], "O87": [5.39, 2.95, 4.89], "O88": [10.1, 4.61, 4.29], "O89": [6.19, 3.38, 10.49], "O90": [7.15, 8.39, 8.21], "O91": [10.33, 7.99, -0.09], "O92": [4.42, 7.64, 4.81], "O93": [6.98, 9.12, 4.89], "O94": [10.78, 1.75, 8.21], "O95": [1.06, -0.29, 10.27], "O96": [4.49, 5.06, 6.08], "O97": [8.91, 12.51, 9.95], "O98": [8.02, 9.16, -0.31], "O99": [4.52, 5.47, 9.13], "O100": [-0.42, 8.39, 3.39], "O101": [1.52, 6.6, 7.56], "O102": [5.43, 0.21, 3.24], "O103": [2.0, 4.79, 5.6], "O104": [8.94, 3.34, 11.97], "O105": [10.29, 6.02, 2.15], "O106": [8.04, 3.32, 8.59], "O107": [10.03, 7.14, 5.25], "Br108": [2.65, 8.36, 9.71]}}, "gap_in_hse06_ev": 5.55, "gap_in_r2scan_ev": 4.42, "levels": [{"charges": "+1/0", "above_valence_edge_in_hse06_ev": 4.73, "below_conduction_edge_in_hse06_ev": 0.82, "above_valence_edge_in_r2scan_ev": 3.88, "notes_on_hse06": ["Here a carrier lies mainly on the film's atoms beyond the defect's first neighbours at charge 0, in a trap that the film has anyway or that the defect made."]}, {"charges": "0/−1", "above_valence_edge_in_hse06_ev": 5.08, "below_conduction_edge_in_hse06_ev": 0.47, "above_valence_edge_in_r2scan_ev": 4.3, "notes_on_hse06": ["Here a carrier lies mainly on the film's atoms beyond the defect's first neighbours at charge 0 and −1, in a trap that the film has anyway or that the defect made."]}], "states_in_hse06": [{"charge": "+1", "unpaired_electrons": 0, "lowest_of_the_charges_tried_at_fermi_levels": "below 4.73 eV", "formation_energy_in_r2scan_ev": 0.22, "correction_included_in_hse06_ev": 0.24, "bonds_of_the_added_Br": "Hf at 2.67, Hf at 2.76, Hf at 2.87 Å", "other_minima": [{"uncorrected_energy_over_this_in_hse06_ev": 0.08, "unpaired_electrons": 0}], "unpaired_electrons_tried_in_either_method": [0], "starts": {"HSE06": 2, "r²SCAN": 9}, "largest_force_ev_per_angstrom": 0.035, "relaxed_positions_of_atoms_that_moved_over_0.15_angstrom": {"Hf8": [9.8, 9.28, 1.3], "Hf13": [2.92, 9.22, 7.6], "Hf17": [2.82, 3.13, 1.46], "Hf19": [8.91, 1.41, 1.16], "Hf22": [0.86, 5.7, 0.6], "Hf25": [3.65, 6.52, 10.65], "Hf26": [1.26, 0.55, 6.63], "Hf33": [1.25, -0.14, 1.3], "Hf35": [1.6, 1.95, 9.63], "O38": [5.27, 6.67, 1.09], "O41": [2.29, 3.61, 8.58], "O50": [7.6, 5.41, 1.11], "O53": [2.48, 0.53, 8.36], "O56": [2.09, 4.92, 2.03], "O57": [1.31, 3.48, 0.11], "O59": [2.73, 7.15, 1.21], "O69": [10.3, 10.85, 0.01], "O70": [2.91, 0.95, 1.6], "O73": [10.04, 5.24, 9.89], "O74": [3.41, 2.0, 10.59], "O83": [4.02, 4.69, 0.29], "O84": [5.74, 0.54, 10.43], "O86": [1.07, 9.38, 1.92], "O91": [10.36, 7.78, 0.0], "O95": [0.73, 0.4, 10.55], "O97": [8.82, 12.27, 9.95], "O104": [8.96, 3.18, 11.88], "O105": [10.37, 5.74, 2.05], "Br108": [2.27, 8.86, 10.17]}}, {"charge": "0", "unpaired_electrons": 1, "carriers": "some trapped elsewhere in the film", "lowest_of_the_charges_tried_at_fermi_levels": "above 4.73 eV and below 5.08 eV", "formation_energy_in_r2scan_ev": 4.1, "bonds_of_the_added_Br": "Hf at 2.69, Hf at 2.74, Hf at 2.87 Å", "atoms_with_most_spin": [{"atom": "Hf14", "spin": 0.29, "from_the_added_atom_angstrom": 6.5, "bonds": "O at 2.03, O at 2.07, O at 2.11, O at 2.11, O at 2.14, O at 2.22, O at 2.73 Å"}, {"atom": "Hf5", "spin": 0.25, "from_the_added_atom_angstrom": 6.6, "bonds": "O at 2.08, O at 2.09, O at 2.09, O at 2.12, O at 2.13, O at 2.25, O at 2.68 Å"}], "other_minima": [{"uncorrected_energy_over_this_in_hse06_ev": 0.15, "unpaired_electrons": 1}, {"uncorrected_energy_over_this_in_hse06_ev": 0.16, "unpaired_electrons": 1}], "unpaired_electrons_tried_in_either_method": [1], "starts": {"HSE06": 5, "r²SCAN": 15}, "largest_force_ev_per_angstrom": 0.035, "relaxed_positions_of_atoms_that_moved_over_0.15_angstrom": {"Hf8": [9.79, 9.29, 1.34], "Hf13": [2.96, 9.24, 7.58], "Hf17": [2.81, 3.13, 1.46], "Hf19": [8.9, 1.39, 1.12], "Hf20": [5.01, 0.85, 1.16], "Hf22": [0.9, 5.76, 0.62], "Hf25": [3.66, 6.54, 10.64], "Hf26": [1.23, 0.55, 6.66], "Hf27": [8.92, 7.55, 9.48], "Hf33": [1.25, -0.14, 1.31], "Hf35": [1.6, 1.94, 9.62], "O38": [5.26, 6.69, 1.09], "O41": [2.29, 3.61, 8.59], "O49": [4.79, 2.85, 1.91], "O50": [7.6, 5.43, 1.12], "O53": [2.5, 0.51, 8.37], "O56": [2.1, 4.92, 2.04], "O57": [1.31, 3.51, 0.09], "O59": [2.71, 7.14, 1.2], "O67": [9.89, 9.15, 8.62], "O69": [10.32, 10.84, 0.03], "O70": [2.92, 0.95, 1.6], "O73": [10.02, 5.33, 9.91], "O74": [3.4, 2.02, 10.61], "O75": [8.8, 0.51, 7.59], "O76": [9.3, 9.43, 5.72], "O78": [4.64, 9.97, 8.35], "O83": [4.01, 4.71, 0.29], "O84": [5.67, 0.57, 10.37], "O86": [1.08, 9.39, 1.96], "O91": [10.4, 7.81, 0.05], "O95": [0.74, 0.42, 10.58], "O97": [8.76, 12.15, 9.91], "O104": [8.94, 3.16, 11.86], "O105": [10.38, 5.71, 2.03], "O106": [8.27, 3.22, 8.73], "Br108": [2.34, 8.9, 10.18]}}, {"charge": "−1", "unpaired_electrons": 0, "carriers": "some trapped elsewhere in the film", "lowest_of_the_charges_tried_at_fermi_levels": "above 5.08 eV", "formation_energy_in_r2scan_ev": 8.41, "correction_included_in_hse06_ev": 0.02, "bonds_of_the_added_Br": "Hf at 2.64, Hf at 2.70 Å", "trapped_pairs": [{"what": "a pair of electrons", "mainly_on": [{"atom": "Hf14", "share": 0.2, "from_the_added_atom_angstrom": 6.5, "bonds": "O at 2.00, O at 2.05, O at 2.15, O at 2.17, O at 2.25, O at 2.27, O at 2.50 Å"}, {"atom": "Hf6", "share": 0.2, "from_the_added_atom_angstrom": 3.9, "bonds": "O at 2.05, O at 2.06, O at 2.12, O at 2.19, O at 2.28, O at 2.40, O at 2.61 Å"}, {"atom": "Hf12", "share": 0.18, "from_the_added_atom_angstrom": 4.2, "bonds": "O at 2.08, O at 2.08, O at 2.11, O at 2.17, O at 2.18, O at 2.18, O at 2.50 Å"}]}], "other_minima": [{"uncorrected_energy_over_this_in_hse06_ev": 0.0, "unpaired_electrons": 2, "carriers": "some away from the defect"}], "unpaired_electrons_tried_in_either_method": [0, 2], "starts": {"HSE06": 5, "r²SCAN": 24}, "largest_force_ev_per_angstrom": 0.025, "relaxed_positions_of_atoms_that_moved_over_0.15_angstrom": {"Hf1": [8.19, 4.22, 10.35], "Hf3": [5.15, 9.96, 4.12], "Hf5": [9.02, 2.65, 6.84], "Hf6": [9.68, -0.03, 9.25], "Hf9": [4.04, 7.12, 2.88], "Hf12": [6.44, 9.8, 9.53], "Hf13": [3.06, 9.19, 7.57], "Hf14": [7.03, 1.48, 9.15], "Hf18": [4.31, 3.39, 9.53], "Hf23": [3.03, 6.41, 5.96], "Hf25": [3.65, 6.39, 10.66], "Hf26": [1.18, 0.5, 6.68], "Hf31": [6.0, 5.08, 4.9], "O37": [5.78, 10.01, 0.45], "O38": [5.19, 6.59, 1.15], "O52": [3.77, 10.14, 5.92], "O54": [5.36, 7.62, 10.09], "O55": [5.54, 0.3, 5.66], "O58": [6.32, -0.2, 7.98], "O59": [2.63, 7.01, 1.29], "O66": [2.88, 1.58, 6.16], "O67": [9.89, 9.16, 8.57], "O69": [10.11, 11.08, 0.06], "O77": [4.66, 5.18, 3.17], "O78": [4.7, 9.91, 8.42], "O79": [1.87, 8.24, 5.88], "O81": [3.38, 9.11, 3.43], "O84": [5.74, 0.58, 10.38], "O92": [4.68, 6.98, 4.85], "O95": [0.82, -0.15, 10.29], "O96": [4.4, 4.81, 6.2], "O97": [9.08, 12.96, 10.0], "O98": [8.05, 9.02, -0.26], "O104": [9.04, 3.41, 12.07], "O106": [7.95, 3.31, 8.47], "Br108": [2.43, 8.67, 10.15]}}]}